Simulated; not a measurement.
{"formula": "Cs2NaInF6", "space_group": "Fm-3m", "property": "lattice thermal conductivity", "of": {"temperature_K": 600}, "method": {"name": "the phonons' Boltzmann equation with three-phonon, four-phonon and isotope scattering, and wave-like tunnelling between branches, on forces from r²SCAN", "program": "The DFT code, phono3py 4.13 and FourPhonon 1.3, with our own scripts for the force constants", "known_error": "In our tests near 300 K, some in PBEsol, crystals that were too anharmonic for this method or had imaginary modes came out at 0.3 to 4 times the measured value."}, "notes": ["Wavevectors q are in the reciprocal axes of the conventional cell.", "The remaining notes are on the crystal's structure and ground state.", "The gap of a halide in r²SCAN is typically 25 to 35% too narrow, by our tests."], "caution": "Some of these results are doubtful; see the notes after them.", "structure": {"cell": {"a": 8.885}, "sites": [["Cs", "8c", 0.25, 0.25, 0.25], ["Na", "4a", 0, 0, 0], ["In", "4b", 0.5, 0.5, 0.5], ["F", "24e", 0.2644, 0, 0]], "relaxed_in": "r²SCAN", "starting_structure": "a measured one from the Crystallography Open Database"}, "values": {"conductivity_W_per_m_K": null}, "ground_state": {"method": "r²SCAN", "program": "dft", "energy_above_hull_meV_per_atom": 0, "magnetic_order": "none"}, "notes_on_the_results": {"notes": ["The conductivity isn't settled, since in displacements as large as thermal motion's at 600 K the cubic forces are 38.2% of the harmonic ones, and we trust force constants of the lattice at rest only up to 30%. The fitted force constants give no imaginary phonon.", "Its phonons' widths are on average 13.9% of their frequencies, where we trust this perturbation theory only up to 8%. Without four-phonon scattering, whose calculated rates are unsure once they are so high, the mean width would be 7.4%. The solution itself came to 0.80 W/(m K), as a mean over directions. That and the figures below may be far off, and count as no values. In our tests, crystals that were too anharmonic mostly came out at 0.4 to 0.9 times their measured conductivities, but CuI at 4 times. The force constants were fitted to the forces in 52 randomly displaced supercells, with Born charges found by perturbation theory with r²SCAN.", "The heat capacity is 2.30 MJ/(m³ K). In displacements as large as classical thermal motion's, the cubic forces are 38% of the harmonic ones. The strongest bonds set that figure, which says little of a loosely held atom. Over all the modes, most of which carry little heat, the phonons' widths are on average 13.9% of their frequencies, and would be 7.4% without four-phonon scattering. Four-phonon collisions make 21% of the scattering of those that carry the heat.", "Half of the heat is carried by phonons below 36 cm⁻¹, and nine tenths below 100, in a spectrum that reaches 478 and whose widest gap runs from 277 to 345. Half is carried by free paths of over 7.8 nm, in modes that hold 0.59% of the heat capacity. Half is carried by phonons that are faster than 2.0 km/s, and half by those that live longer than 3.3 ps. These medians follow whichever modes still carry the heat, so more scattering can raise them.", "By frequency, in steps of 25 cm⁻¹ from zero, the shares of the heat are 23, 50, 15, 3, 2, 0, 1, 1, 1 and 1%, with 4% above 250. By branch, counted from the lowest at each wavevector, the first 6 carry 27, 31, 28, 1, 1 and 1%, and the other 24 together 11%.", "These are the 8 modes with the largest shares of the heat on this mesh of 729 wavevectors, each with its number of equivalent wavevectors, its frequency, speed and lifetime, and their joint share: branch 3 at q = (1/9, 1/9, 1/9), ×8, 27 cm⁻¹, 3.6 km/s, 7.9 ps, 9.1%; branch 2 at q = (1/9, 1/9, 1/9), ×8, 15 cm⁻¹, 2.0 km/s, 17 ps, 6.0%; branch 1 at q = (1/9, 1/9, 1/9), ×8, 15 cm⁻¹, 2.0 km/s, 17 ps, 6.0%; branch 2 at q = (2/9, 0, 0), ×6, 18 cm⁻¹, 2.1 km/s, 18 ps, 4.9%; branch 1 at q = (2/9, 0, 0), ×6, 18 cm⁻¹, 2.1 km/s, 18 ps, 4.9%; branch 3 at q = (1/3, 1/9, 1/9), ×24, 48 cm⁻¹, 3.0 km/s, 2.6 ps, 4.5%; branch 3 at q = (2/9, 2/9, 0), ×12, 43 cm⁻¹, 3.2 km/s, 4.1 ps, 4.4%; branch 2 at q = (2/9, 2/9, 0), ×12, 26 cm⁻¹, 2.1 km/s, 8.8 ps, 3.9%. The modes nearest Γ also stand for the longer waves that the mesh misses, so their shares, and those of the lowest frequencies, depend on the mesh. The four-phonon rates are sampled at random, so the lifetime and share of a mode that is scattered mostly that way can be far off.", "It would be 21% higher without four-phonon scattering, the same with one isotope of each element, and the same by relaxation times, which treat every collision as resisting the flow. Tunnelling between modes gives 32% of it, or 0.25 W/(m K), which is left out of the shares of the heat above. Our own correction for the longest sound waves, which phono3py's mesh samples poorly, gives 11% of the conductivity. In grains of 100 nm, whose walls scatter every phonon, it is 0.72 W/(m K), or 90% as much. That includes 0.25 W/(m K) of tunnelling, which was calculated again with the walls' scattering added to the modes' widths. Of the heat in those grains, tunnelling aside, half is carried below 40 cm⁻¹ and nine tenths below 113, and the lowest three branches carry 83%. Tunnelling isn't calculated again for the mean values without four-phonon scattering and with one isotope of each element, but is held at 0.25 W/(m K).", "By the fitted force constants, the lowest optical mode at Γ is 76 cm⁻¹, with 100% of its kinetic energy on Cs; and the lowest mode of the waves that double the cell, at L, is 51 cm⁻¹, moving the atoms mostly across the wavevector, with 64% of its kinetic energy on Cs, 20% on In and 15% on F. A mode can be low because its atoms are heavy, so these shares needn't show which atom is held most loosely.", "At 600 K its phonons are strongly damped. Heat then also shifts their frequencies, which is left out, and can change the value by a third or more.", "A separate calculation of its harmonic spectrum, by frozen waves, found no imaginary mode at its own wavevectors."]}, "run_times": {"this_property": ["Drawing of randomly displaced supercells: 1 s on 4 vCPUs (AMD EPYC).", "r²SCAN single point, 46 runs: from 9 s (30 atoms, 4 k-points) to 21 s (50 atoms, 4 k-points) on 4 vCPUs (AMD EPYC), summing to 12 min.", "r²SCAN single point, 10 runs (50 atoms): from 6 s to 11 s (both of those: 2×2×2 k-mesh) on 16 vCPUs (AMD EPYC), summing to 94 s.", "r²SCAN DFPT permittivity and Born charges with their ground state (10 atoms, 4×4×4 k-mesh, further k-points of its own for the field's response): 18 s on 4 vCPUs (AMD EPYC).", "phono3py and FourPhonon, phonon Boltzmann transport with three-phonon scattering and randomly sampled four-phonon processes, after a fit of force constants to given forces (10 atoms, 729 three-phonon q-points): 60 s on 16 vCPUs (AMD EPYC).", "Together these used 91 vCPU-minutes."]}}